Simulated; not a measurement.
{"formula": "CsAg5Te3", "space_group": "P4_2/mnm", "property": "relaxed structure and ground state", "method": {"name": "rev-vdW-DF2", "program": "VASP 6.6.1", "in_general": "The crystal is relaxed with density functional theory in VASP, a plane-wave PAW code, using rev-vdW-DF2, a nonlocal van der Waals functional, with spin. DFT starts from a learned potential's guess (PET-MAD or PET-OMat) where that lies near the starting structure, and from the starting structure too where the guess goes far. A few collinear magnetic orders are tried wherever a moment survives, and the relaxation keeps the starting symmetry unless such an order lowers it. All this is at 0 K, for perfectly ordered crystals, without zero-point energy, spin–orbit coupling or a Hubbard U. VASP gives the energies, forces and stresses, and our own optimiser moves the atoms and the cell, with the stress corrected for the finite cutoff."}, "values": {"volume_Å3_per_atom": 27.14, "density_g_per_cm3": 7.17, "formation_energy_eV_per_atom": -0.271, "band_gap_eV": 0.0, "magnetic_order": "none"}, "structure": {"cell": {"a": 14.636, "c": 4.561}, "sites": [["Cs", "4f", 0.1128, 0.1128, 0], ["Ag", "4g", 0.178, 0.822, 0], ["Ag", "8i", 0.0152, 0.3979, 0], ["Ag", "8i", 0.2124, 0.4167, 0], ["Te", "4f", 0.402, 0.402, 0], ["Te", "8i", 0.1767, 0.6166, 0]], "relaxed_in": "rev-vdW-DF2", "starting_structure": "a measured one from the Crystallography Open Database", "before_relaxation": {"space_group": "P4_2/mnm", "cell": {"a": 14.672, "c": 4.601}, "sites": [["Cs", "4f", 0.1133, 0.1133, 0], ["Ag", "4g", 0.1762, 0.8238, 0], ["Ag", "8i", 0.0177, 0.3955, 0], ["Ag", "8i", 0.2142, 0.4184, 0], ["Te", "4f", 0.4003, 0.4003, 0], ["Te", "8i", 0.1721, 0.6154, 0]]}}, "measured": ["Measured at an unlisted temperature: a = 14.672 Å and c = 4.601 Å (Li et al., Journal of Alloys and Compounds, 1995; COD 1509919). The relaxed volume is 1.4% smaller. In the measured cell, the relaxed fractional coordinates put every atom within 0.07 Å of its measured place."], "notes_on_the_results": {"notes": ["Relaxed CsAg₅Te₃: space group P4_2/mnm, 36 atoms in the primitive cell, 27.14 Å³ per atom, 7.17 g/cm³", "Neighbours: Cs has 8 Te (4 at 3.83 and 4 at 3.84 Å) [CsTe₈ cube]. Ag1 has 4 Te (2 at 2.82 and 2 at 3.01 Å) and 4 Ag at 3.11 Å [AgTe₄ tetrahedron, angles 91 to 114°]. Ag2 has 3 Te (1 at 2.82 and 2 at 2.93 Å) and 8 Ag at 2.90 to 3.14 Å. Ag3 has 4 Te (1 at 2.78, 1 at 2.97 and 2 at 3.01 Å) and 5 Ag (1 at 2.90, 2 at 3.11 and 2 at 3.14 Å) [AgTe₄ tetrahedron, angles 99 to 115°]. Te1 has 4 Ag (2 at 2.78 and 2 at 2.82 Å) and 4 Cs at 3.84 Å [TeAg₄Cs₄ square antiprism]. Te2 has 7 Ag at 2.82 to 3.01 Å and 2 Cs at 3.83 Å.", "Formation energy: −0.271 eV per atom, from bcc Cs (space group Im-3m), fcc Ag (space group Fm-3m) and trigonal Te (space group P3_121).", "Magnetism: no moments. No lower state came from starting with parallel spins.", "Band gap (rev-vdW-DF2): none, or under 0.05 eV, as the valence and conduction bands touch or nearly do. They are at most 0.01 eV apart, and the search goes no further. The density of states at the Fermi level, averaged over about 0.1 eV, is 0.03 per eV per atom."]}, "run_times": {"this_calculation": ["The learned potential PET-MAD, first guess at the structure, which DFT may not use (36 atoms): 12 s on 4 vCPUs (AMD EPYC).", "VASP, rev-vdW-DF2 single point, 4 runs (36 atoms): from 6.6 min (6 k-points, spin-polarised, light settings) to 49 min (81 k-points) on 32 vCPUs, summing to 83 min.", "The learned potential PET-OMat, finite-difference Hessian to precondition DFT's relaxation, 2 runs (36 atoms): 10 to 12 s each on 4 vCPUs (Intel Xeon).", "VASP, rev-vdW-DF2 relaxation, 2 runs (36 atoms): 23 min (12 k-points, 4 steps) and 34 min (20 k-points, 3 steps) on 32 vCPUs (AMD EPYC).", "VASP, rev-vdW-DF2 single point with band energies (36 atoms, 81 k-points, bands at 106 k-points): 1.7 h on 32 vCPUs (AMD EPYC).", "Together these used 129 vCPU-hours."]}}